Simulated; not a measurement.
{"formula": "NaAlMo2O8", "space_group": "P-3m1", "property": "electric field gradients and quadrupole couplings", "method": {"name": "r²SCAN", "program": "dft", "known_error": "In our tests on 74 crystals, 83 quadrupole couplings of various elements lay typically 10% from the measured ones, and within 25% four times in five, though small ones can be far off."}, "notes": ["The gradients are for atoms at rest. Vzz is the tensor's principal value of largest size. A coupling is the size of eQVzz/h, for the isotope's tabulated quadrupole moment Q (Stone, IAEA, INDC(NDS)-0833, 2021). A site's number counts its element's sites in the structure's order.", "The remaining notes are on the crystal's structure and ground state.", "In a wide-gap oxide of Ti, V, Nb, Ta, Mo or W, the gap in r²SCAN is typically 0 to 15% below the measured edge of absorption, by our tests."], "caution": "The crystal's structure or ground state is in some doubt; see the notes after the results.", "structure": {"cell": {"a": 5.547, "c": 6.258}, "sites": [["Na", "1a", 0, 0, 0], ["Al", "1b", 0, 0, 0.5], ["Mo", "2d", "1/3", "2/3", 0.2324], ["O", "2d", "1/3", "2/3", 0.958], ["O", "6i", 0.1571, 0.8429, 0.3197]], "relaxed_in": "r²SCAN", "starting_structure": "a calculated one from the Alexandria database"}, "values": {"sites": {"Na": {"Vzz_1e21_V_per_m2": -1.29, "asymmetry": 0.0, "isotope": "23Na", "quadrupole_coupling_size_MHz": 3.25, "highest_NQR_line_MHz": 1.62}, "Al": {"Vzz_1e21_V_per_m2": -0.188, "asymmetry": 0.0, "Vzz_axis": "along c", "isotope": "27Al", "quadrupole_coupling_size_MHz": 0.666, "highest_NQR_line_MHz": 0.2}, "Mo": {"Vzz_1e21_V_per_m2": 3.46, "asymmetry": 0.0, "isotope": "95Mo", "quadrupole_coupling_size_MHz": 1.84, "highest_NQR_line_MHz": 0.553}, "O1": {"Vzz_1e21_V_per_m2": 0.96, "asymmetry": 0.0, "isotope": "17O", "quadrupole_coupling_size_MHz": 0.597, "highest_NQR_line_MHz": 0.179}, "O2": {"Vzz_1e21_V_per_m2": 4.19, "asymmetry": 0.17, "isotope": "17O", "quadrupole_coupling_size_MHz": 2.59, "highest_NQR_line_MHz": 0.773}}}, "ground_state": {"method": "r²SCAN", "program": "dft", "energy_above_hull_meV_per_atom": 8, "magnetic_order": "none"}, "notes_on_the_results": {"notes": ["By Löwdin's projections, Al's p orbital along the axis of Vzz holds 0.45 electrons, and the two across it 0.42 each on average. These counts move charge from anions to cations, so they compare only between sites with like neighbours, and to about 0.03 electron. In our tests an imbalance of under 0.2 electron followed the gradient poorly.", "The remaining notes are on the crystal's structure and ground state.", "The crystal lies 8 meV per atom above another structure of this formula, a measured one (COD 2201756) in space group C2/c."]}, "run_times": {"this_property": ["r²SCAN single point with electric field gradients (12 atoms, 288 k-points): 11 s on 4 vCPUs (Intel Xeon).", "r²SCAN single point (12 atoms, 288 k-points): 17 s on 4 vCPUs (Intel Xeon).", "Together these used 1.9 vCPU-minutes."]}}